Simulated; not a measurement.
{"formula": "C24H22K2O12P4", "space_group": "P-1", "property": "effective masses", "method": {"name": "r²SCAN+rVV10 without spin–orbit coupling or phonons, as the bare bands' conductivity masses, averaged over each edge's carriers at 300 K", "program": "The DFT code and BoltzTraP2 26.3.1"}, "notes": ["A carrier's mass is the harmonic mean over directions.", "The distance to the next band is the least at one k-point, among the states within 0.1 eV of the edge.", "A density-of-states mass gives the effective density of states at 300 K, and can lie under the conductivity mass where a band isn't parabolic.", "Values are capped at 50 mₑ. A heavier mass is only rough, and the interpolation's noise can make it far too light.", "Coordinates of k are in the reciprocal axes of the conventional cell.", "The remaining notes are on the crystal's structure and ground state.", "The gap in r²SCAN+rVV10 is typically 20 to 30% too narrow, by our tests."], "caution": "Some of these results are doubtful; see the notes after them.", "structure": {"cell": {"a": 5.765, "b": 7.653, "c": 14.987, "alpha": 78.55, "beta": 88.96, "gamma": 86.38}, "sites": [["K", "2i", 0.2286, 0.2968, 0.0004], ["H", "2i", 0.0023, 0.0421, 0.6868], ["H", "2i", 0.0699, 0.9092, 0.1183], ["H", "2i", 0.0961, 0.5081, 0.7635], ["H", "2i", 0.1228, 0.1171, 0.5281], ["H", "2i", 0.2369, 0.5879, 0.6084], ["H", "2i", 0.2192, 0.1736, 0.4026], ["H", "2i", 0.3488, 0.6494, 0.4846], ["H", "2i", 0.3377, 0.2409, 0.2445], ["H", "2i", 0.4313, 0.5778, 0.8812], ["H", "2i", 0.4506, 0.0525, 0.8787], ["H", "2i", 0.4888, 0.7266, 0.3283], ["C", "2i", 0.0029, 0.5254, 0.291], ["C", "2i", 0.0436, 0.5232, 0.4525], ["C", "2i", 0.0771, 0.5194, 0.6202], ["C", "2i", 0.1729, 0.9947, 0.6668], ["C", "2i", 0.2082, 0.6137, 0.2711], ["C", "2i", 0.2489, 0.6125, 0.4315], ["C", "2i", 0.2427, 0.0365, 0.5764], ["C", "2i", 0.33, 0.657, 0.3425], ["C", "2i", 0.3216, 0.8934, 0.7323], ["C", "2i", 0.3905, 0.1245, 0.385], ["C", "2i", 0.458, 0.1647, 0.2945], ["C", "2i", 0.4624, 0.9776, 0.5482], ["P", "2i", 0.2354, 0.8415, 0.8494], ["P", "2i", 0.3101, 0.6696, 0.1556], ["O", "2i", -0.0106, 0.9083, 0.8611], ["O", "2i", 0.1085, 0.7892, 0.0999], ["O", "2i", 0.2599, 0.6347, 0.8836], ["O", "2i", 0.34, 0.5032, 0.1147], ["O", "2i", 0.4194, 0.916, 0.9046], ["O", "2i", 0.4695, 0.2326, 0.8464]], "relaxed_in": "r²SCAN+rVV10", "starting_structure": "a measured one from the Crystallography Open Database"}, "values": {"electron_mass_mₑ": 10, "electron_masses_by_direction_mₑ": {"along a": 3.7, "at 21° from b": "over 50", "at 3° from [01−1]": "over 50"}, "electron_density_of_states_mass_mₑ": 8.0, "effective_density_of_conduction_states_at_300_K_per_cm3": 5.7e+20, "conduction_bottom_at": "zone-boundary point k = (0.5, 0, 0.5)", "distance_to_the_next_conduction_band_eV": 0.09, "hole_mass_mₑ": 19, "hole_masses_by_direction_mₑ": {"at 5° from [1−10]": 7.2, "at 12° from [110]": "over 50", "at 5° from the normal to the ab plane": "over 50"}, "hole_density_of_states_mass_mₑ": 11, "effective_density_of_valence_states_at_300_K_per_cm3": 9.8e+20, "valence_top_at": "zone-boundary point k = (0.5, 0.5, 0)", "distance_to_the_next_valence_band_eV": 0.12}, "ground_state": {"method": "r²SCAN+rVV10", "program": "dft", "energy_above_hull_meV_per_atom": 110, "magnetic_order": "none"}, "notes_on_the_results": {"notes": ["Electrons, whose edge lies at the zone-boundary point k = (0.5, 0, 0.5): 3.69 mₑ along a, 57 at 21° from b and 87 at 3° from [01−1], with a harmonic mean of 9.99. Their density-of-states mass, with all bands and valleys, is 8.04 mₑ. At the edge's own wavevector, the next band lies 0.11 eV higher. Among the states within 0.1 eV of the edge, that vertical distance falls to about 0.09 eV.", "Holes, whose edge lies at the zone-boundary point k = (0.5, 0.5, 0): 7.22 mₑ at 5° from [1−10], 58 at 12° from [110] and 320 at 5° from the normal to the ab plane, with a harmonic mean of 18.9. Their density-of-states mass, with all bands and valleys, is 11.5 mₑ. At the edge's own wavevector, the next band lies 0.21 eV lower. Among the states within 0.1 eV of the edge, that vertical distance falls to about 0.12 eV."], "on_the_method": {"known_error": "We have no test on bands as narrow as its electrons' and holes', whose masses depend strongly on the functional, and whose real carriers often hop as small polarons."}}, "run_times": {"this_property": ["r²SCAN+rVV10 single point with band energies, 4 runs (64 atoms, 18 k-points): from 25 s (bands at 50 k-points) to 1.8 min (bands at 320 k-points) on 16 vCPUs (AMD EPYC), summing to 4.6 min.", "BoltzTraP2, band interpolation and Boltzmann transport (64 atoms, 4 bands, 250 irreducible k-points): 3 s on 4 vCPUs (Intel Xeon).", "Together these used 74 vCPU-minutes."]}}